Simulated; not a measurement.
{"formula": "Cs2ZnCoO4", "space_group": "Fddd", "property": "magnetic ground state among collinear orders", "method": {"name": "r²SCAN+U (U = 2.3 eV on Co)", "program": "dft", "known_error": "On oxides and halides with a U in our tests, it told rightly whether a magnet has a net moment or is an antiferromagnet in 158 of 184, missed measured ordered moments by 0.3 μB on average, and gave an order to 10 of 11 that really have none. Its competing phases and elements may have used any of our builds. Put on one zero, their energies agreed within 0.13 meV per atom in nine of ten, but about one magnetic run in fifty ended in another state."}, "notes": ["The moments are spins alone, and a site's is that within a sphere whose radius is about 0.4 of its atom's shortest bond.", "In our tests on oxides, the gap in r²SCAN with a U missed measured ones by 0.5 eV on average, and was about as often too wide as too narrow."], "caution": "Some of these results are doubtful; see the notes after them.", "structure": {"origin_choice": 2, "cell": {"a": 5.029, "b": 12.273, "c": 21.525}, "sites": [["Cs", "16g", 0.125, 0.125, 0.2988], ["Zn", "8a", 0.125, 0.125, 0.125], ["Co", "8b", 0.125, 0.125, 0.625], ["O", "32h", 0.1037, 0.2917, 0.8303]], "relaxed_in": "r²SCAN+U (U = 2.3 eV on Co)", "starting_structure": "a calculated one from the Alexandria database"}, "values": {"magnetic_order": "antiferromagnetic", "kind_of_order_is_decided_in_this_method": false, "net_moment_μB_per_formula_unit": 0.0, "site_moments_μB": {"Co": [2.96, -2.96], "O": [0.37, -0.37]}, "list_of_orders": [{"order": "the ground state's order (spins opposed in all of the Co–Co pairs at 5.02 Å, 3/4 at 6.33 Å and half at 6.63 Å)", "energy_meV_per_magnetic_atom": -17.6}, {"order": "spins opposed in all of the Co–Co pairs at 5.02 Å, 1/4 at 6.33 Å and half at 6.63 Å", "energy_meV_per_magnetic_atom": -17.5}, {"order": "spins opposed in none of the Co–Co pairs at 5.02 Å, half at 6.33 Å and all at 6.63 Å", "energy_meV_per_magnetic_atom": -1.1}, {"order": "spins opposed in none of the Co–Co pairs at 5.02 Å, all at 6.33 Å and none at 6.63 Å", "energy_meV_per_magnetic_atom": -0.4}, {"order": "parallel spins", "energy_meV_per_magnetic_atom": 0}]}, "ground_state": {"method": "r²SCAN+U", "program": "dft", "energy_above_hull_meV_per_atom": 114}, "notes_on_the_results": {"notes": ["By their coarse meshes of k-points, the list's energies can be several meV off.", "Spins are opposed in all of the Co–Co pairs at 5.03 Å and in 3/4 at 6.32 Å. The spins form (111) layers 1.1 to 3.4 Å apart, two up and two down.", "This is the lowest state found from seven collinear starts. The list's distances and energies, per Co, are from rougher runs with fewer k-points, on the structure relaxed from parallel spins. With the two compared states relaxed and with the full k-points, this state lies 18.2 meV per Co below parallel spins. The list leaves out further states, from −0.2 up."]}}